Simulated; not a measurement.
{"formula": "Te2SeO7", "space_group": "Pmn2_1", "property": "Seebeck coefficient against doping and temperature", "of": {"carriers": "holes"}, "method": {"name": "Boltzmann equation at a constant relaxation time, on HSE06's bands with spin–orbit coupling, as our own script fitted them to its levels and r²SCAN's", "program": "The DFT code and BoltzTraP2 26.3.1", "known_error": "In our only tests with gaps over 1 eV in r²SCAN, on three oxides and TiCoSb, whose gaps reach 2.2 eV, it fell short of all 14 measured coefficients, typically by a third. Our checks add no k-points between the lines that a note describes, so a value can occasionally be off by several times what they show, above all where many bands cross near an edge, as in a supercell."}, "notes": ["Each mass is that of one parabolic band with as many holes and the same conductivity or Seebeck coefficient.", "The values without an axis are for grains of all orientations side by side.", "While one sign of carrier conducts, the coefficient depends on how the relaxation time changes with energy, and not on its length. The second set of values has scattering in proportion to the density of states, which in doped crystals missed measurements by more, nearly always falling short, and sometimes had the wrong sign.", "The highest power factor is sought among the dopings of 10¹⁷ to 10²¹ per cm³ that give the coefficient the carriers' own sign, and leave the Fermi level within 0.5 eV of the gap.", "Doping only moves the Fermi level in the static crystal's bands, which is crude at 10²¹ per cm³. Phonon drag and polarons are left out, and whether the crystal can be so doped or so heated isn't calculated.", "The remaining notes are on the crystal's structure and ground state.", "The gap in r²SCAN+rVV10 is typically 20 to 30% too narrow, by our tests."], "structure": {"cell": {"a": 8.577, "b": 7.371, "c": 4.768}, "sites": [["Te", "4b", 0.2062, 0.1709, 0], ["Se", "2a", 0, 0.4595, 0.4315], ["O", "2a", 0, 0.103, 0.1293], ["O", "2a", 0, 0.3027, 0.6792], ["O", "2a", 0, 0.6649, 0.5561], ["O", "4b", 0.1588, 0.431, 0.2363], ["O", "4b", 0.2147, 0.9165, 0.8469]], "relaxed_in": "r²SCAN+rVV10", "starting_structure": "a calculated one from the Open Quantum Materials Database"}, "values": {"net_doping_per_cm3": [1e+18, 1e+19, 1e+20, 1e+21], "seebeck_coefficient_microvolt_per_K": {"300 K": [576, 378, 190, 52], "600 K": [662, 464, 268, 94], "900 K": [706, 508, 311, 124]}, "seebeck_coefficient_with_scattering_by_density_of_states_microvolt_per_K": {"300 K": [525, 328, 143, 35], "600 K": [613, 415, 222, 64], "900 K": [662, 463, 268, 87]}, "seebeck_coefficient_by_axis_microvolt_per_K": {"a": {"300 K": [574, 377, 189, 52], "600 K": [661, 463, 268, 92], "900 K": [704, 506, 309, 120]}, "b": {"300 K": [560, 362, 168, 10], "600 K": [624, 425, 228, 61], "900 K": [677, 479, 283, 124]}, "c": {"300 K": [584, 386, 199, 59], "600 K": [674, 475, 280, 101], "900 K": [716, 517, 320, 128]}}, "conductivity_over_relaxation_time_1e18_per_ohm_m_s": {"300 K": [0.016, 0.16, 1.5, 12], "600 K": [0.014, 0.14, 1.3, 11], "900 K": [0.012, 0.12, 1.2, 9.9]}, "conductivity_over_relaxation_time_by_axis_1e18_per_ohm_m_s": {"a": {"300 K": [0.024, 0.24, 2.3, 18], "600 K": [0.021, 0.21, 2.1, 17], "900 K": [0.018, 0.18, 1.8, 15]}, "b": {"300 K": [0.0064, 0.063, 0.6, 2.4], "600 K": [0.0044, 0.044, 0.41, 2.2], "900 K": [0.0032, 0.032, 0.31, 2.1]}, "c": {"300 K": [0.017, 0.17, 1.6, 15], "600 K": [0.016, 0.16, 1.6, 14], "900 K": [0.014, 0.14, 1.4, 13]}}, "fermi_level_below_the_valence_band_top_eV": {"300 K": [-0.11, -0.05, 0.02, 0.17], "600 K": [-0.28, -0.16, -0.03, 0.15], "900 K": [-0.47, -0.29, -0.1, 0.13]}, "conductivity_mass_in_electron_masses": {"300 K": [1.8, 1.8, 1.8, 2.3], "600 K": [2.1, 2.1, 2.1, 2.5], "900 K": [2.4, 2.4, 2.4, 2.8]}, "seebeck_mass_in_electron_masses": {"300 K": [1.9, 1.9, 1.9, 1.8], "600 K": [1.8, 1.8, 1.8, 1.7], "900 K": [1.7, 1.7, 1.7, 1.6]}, "highest_power_factor_over_relaxation_time_1e10_W_per_m_K2_s": {"300 K": 5.9, "600 K": 13, "900 K": 17}, "doping_at_that_power_factor_per_cm3": {"300 K": 2e+20, "600 K": 4e+20, "900 K": 5e+20}, "seebeck_coefficient_at_that_power_factor_microvolt_per_K": {"300 K": 146, "600 K": 165, "900 K": 175}, "gap_of_these_bands_eV": 4.48}, "ground_state": {"method": "r²SCAN+rVV10", "program": "dft", "energy_above_hull_meV_per_atom": 37, "magnetic_order": "none"}, "notes_on_the_results": {"notes": ["The bands are r²SCAN's, corrected by a fit to HSE06's own levels at 38 k-points. Near the edges the fit misses a point that is left out of it by about 4 meV, on average.", "The bands have a gap of 4.48 eV, against a gap of 3.61 eV in r²SCAN with spin–orbit coupling.", "Within 0.3 eV of their top, the valence bands have maxima at the zone-boundary point k = (0, 0.5, 0) (one valley). Here k is in the reciprocal axes of the conventional cell. Valleys with a barrier of under 15 meV between them count as one. Where two bands cross, the interpolation can make the crossing look like a valley.", "The sums count the calculated bands' states within 1.2 eV of the band edges, with BoltzTraP2's limit on the Fermi function's argument (fd._FD_XMAX) set to 60. For the second set, our script finds the mean squared velocity at each energy in bins of 0.005 meV, on up to eight randomly shifted k-meshes.", "BoltzTraP2 interpolated the bands from 529 k-points that symmetry leaves distinct, and misses further points near the edges by about 1 meV. The crystal's lattice planes lie up to 8.6 Å apart, so each k-point near a band edge was put on a line of 12 across the zone, at right angles to those planes. As a check, the sums were repeated with lines of half as many, and with a Fourier series that is smoother from one line to the next, each time with other random shifts. That changes the given tables of Seebeck coefficients and conductivities by 2% or less, with a coefficient's size taken as at least 86 μV/K and at most 500."]}, "run_times": {"this_property": ["r²SCAN single point, 2 runs (20 atoms): 11 s (45 k-points) and 34 s (144 k-points) on 4 vCPUs (Intel Xeon).", "r²SCAN single point with band energies, 2 runs (20 atoms, 45 k-points): 14 s (bands at 47 k-points) and 17 s (bands at 64 k-points) on 16 vCPUs (AMD EPYC).", "r²SCAN single point with band energies (20 atoms, 45 k-points, bands at 10 k-points): 23 s on 4 vCPUs (AMD EPYC).", "r²SCAN+SOC single point with band energies, 7 runs (20 atoms, 45 k-points): from 17 s (bands at 4 k-points) to 59 s (bands at 72 k-points) on 16 vCPUs (AMD EPYC), summing to 4.2 min.", "Gaussian-process model of a hybrid's correction to the bands, 3 runs: 2 s each on 4 vCPUs (AMD EPYC), summing to 6 s.", "HSE06+SOC single point with band energies, 4 runs (20 atoms, 18 k-points, light settings): from 91 s (bands at 6 k-points) to 1.9 min (bands at 9 k-points) on 32 vCPUs (AMD EPYC), summing to 6.7 min.", "r²SCAN+SOC single point with band energies, 5 runs (20 atoms, 45 k-points): from 75 s to 2.7 min (both of those: bands at 72 k-points) on 16 vCPUs (Intel Xeon), summing to 10 min.", "BoltzTraP2, band interpolation and Boltzmann transport, 3 runs (20 atoms, 20 bands): from 16 s (529 irreducible k-points) to 18 s (337 irreducible k-points) on 4 vCPUs (AMD EPYC), summing to 51 s.", "BoltzTraP2, band interpolation and search for valleys (20 atoms, 20 bands, 176 irreducible k-points): 2 s on 4 vCPUs (AMD EPYC).", "Together these used 7.7 vCPU-hours."]}}